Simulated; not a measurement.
{"formula": "MgCdTe2", "space_group": "Pmn2_1", "property": "electric field gradients and quadrupole couplings", "method": {"name": "r²SCAN+rVV10", "program": "dft", "known_error": "In our tests on 74 crystals, 83 quadrupole couplings of various elements lay typically 10% from the measured ones, and within 25% four times in five, though small ones can be far off."}, "notes": ["The gradients are for atoms at rest. Vzz is the tensor's principal value of largest size. A coupling is the size of eQVzz/h, for the isotope's tabulated quadrupole moment Q (Stone, IAEA, INDC(NDS)-0833, 2021). A site's number counts its element's sites in the structure's order.", "Spin–orbit coupling is left out, which can move the gradients at and beside Te. In our tests it moved some heavy elements' by next to nothing, and Bi's in Bi₂Se₃ by over half.", "The remaining notes are on the crystal's structure and ground state.", "The gap in r²SCAN+rVV10 is typically 20 to 30% too narrow, by our tests.", "With spin–orbit coupling a gap in r²SCAN+rVV10 is usually too narrow, so it needn't be nearer the real one than the gap without."], "values": {"sites": {"Mg": {"Vzz_1e21_V_per_m2": 0.063, "asymmetry": 0.31, "Vzz_axis": "at 49° to its shortest bond (to Te)", "isotope": "25Mg", "quadrupole_coupling_size_MHz": 0.301, "highest_NQR_line_MHz": 0.089}, "Cd": {"Vzz_1e21_V_per_m2": 0.158, "asymmetry": 0.4}, "Te1": {"Vzz_1e21_V_per_m2": 9.41, "asymmetry": 0.02}, "Te2": {"Vzz_1e21_V_per_m2": -9.71, "asymmetry": 0.11}}}, "structure": {"cell": {"a": 4.587, "b": 7.908, "c": 7.498}, "sites": [["Mg", "2a", 0, 0.0815, 0], ["Cd", "2a", 0, 0.4142, 0.4996], ["Te", "2a", 0, 0.0777, 0.372], ["Te", "2a", 0, 0.4134, 0.8768]], "relaxed_in": "r²SCAN+rVV10", "starting_structure": "a calculated one from the Alexandria database"}, "ground_state": {"method": "r²SCAN+rVV10", "program": "dft", "energy_above_hull_meV_per_atom": 3, "magnetic_order": "none"}, "run_times": {"this_property": ["r²SCAN+rVV10 single point with electric field gradients (8 atoms, 144 k-points): 22 s on 4 vCPUs (AMD EPYC)."]}}